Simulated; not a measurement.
{"material": "amorphous SiO₂/largely crystalline HfO₂ with an oxide layer of 75% Zr and 25% Pm", "family": "dipole layers between amorphous silica and largely crystalline hafnia", "design": {"dopant": "Zr", "codopant": "Pm", "share": 25}, "added_cations_1e14_per_cm2": {"Pm": 1.81, "Zr": 5.44}, "method": "Learned potentials made this structure. NEP89 quenched the two films, and PET-MAD relaxed them, and then, with every mass set to 25 u, melted the middle of the stack at 5000 K, held it at 3200 K for 4.5 ps, cooled it to 1400 K in 9 ps and then to 100 K, and relaxed it. r²SCAN in our DFT code at 500 eV (PAW, Γ point, dipole correction) then relaxed it for up to 12 steps, towards 0.12 eV/Å. Atoms tagged 0 stayed where the potentials put them, and those tagged 2 moved as one body. The undoped stacks' and crystalline oxides' values were calculated beforehand in our DFT code, with the same PAW files. A threshold shift is the vacuum step of a blank, which is the same stack with a layer of HfO₂, less this stack's. The learned potential is poor for open 4f shells, so it melted La in place of Pm, and only the DFT relaxation tells the two apart. There Pm is trivalent, with its 4f electrons held in the core, so their levels are left out of the gap.", "check_against_measurements": "This method missed its check: for six elements, differences between mean shifts were 0.32 V off, where 0.25 was allowed and predicting no change gives 0.44. That supports a large change's direction, and not its size. The other quantities are unchecked. No measured shift was compared for Pm. No measured shift was compared for Zr.", "limits": "There is no silicon channel, gate metal or fixed charge, and the layer was put at the interface by hand. The potentials have no explicit long-range electrostatics. PET-MAD's energies favour large dipoles more than r²SCAN's do, so it probably exaggerates differences between layers. The slab's free faces can set its gap. The melt's height is fixed by an assumed volume for each oxide, which the added thickness mostly repeats.", "note": "This is one small glass. Its step scatters from glass to glass by 0.6 to 1.2 V, depending on the layer, so only the mean of many is a prediction. A state's shares are as our DFT code divides it among the atoms, and another division would give other shares.", "caution": "Some of these results are doubtful; see the notes after them.", "zero_of_the_shifts": "The blank only adds HfO₂ to HfO₂, which should shift nothing, yet its vacuum step lies 0.26 ± 0.05 V from that of the stack with no layer, for an unknown cause. So the zero of these shifts is unsure by about that much, and those from the blank were mostly more negative than the measured ones. This layer's mean shift is negative from the blank and positive from the stack with no layer, so the calculation doesn't show which way it moves a threshold.", "threshold_shift_of_all_cells_V": {"mean": -0.224, "standard_error": 0.069, "cells": 126, "mean_from_the_stack_with_no_layer": 0.037}, "r2SCAN": {"vacuum_step_hafnia_less_silica_eV": -0.5, "slab_gap_eV": 3.776, "highest_filled_state_shares": {"Si": 0.0, "O": 0.96, "Hf": 0.04, "Zr": 0.0, "Pm": 0.0}, "lowest_empty_state_shares": {"Si": 0.01, "O": 0.33, "Hf": 0.08, "Zr": 0.53, "Pm": 0.05}, "threshold_shift_V": -0.748, "largest_force_left_eV_per_angstrom": 0.102, "dopants": {"Pm": {"effective_coordination_number": 6.38, "oxygen_bond_angstrom": 2.451, "share_of_its_oxygens_on_Si": 0.42, "share_of_its_oxygens_on_Hf": 0.42}, "Zr": {"effective_coordination_number": 5.02, "oxygen_bond_angstrom": 2.088, "share_of_its_oxygens_on_Si": 0.46, "share_of_its_oxygens_on_Hf": 0.42}}, "Si_O_Si_bridges": 41, "oxygens_on_one_Si": 14, "O_O_bonds": 0}, "structure_from_the_learned_potentials": {"cell_angstrom": [10.5, 10.5, 29.0], "elements": "Si O O O O O O Si O Si O O Si O Si Si O O O O O O O Si O Si Si Si O Si O O Si O Si O O O Si Si O O O O O O Si Si O O O O O O Si Si O O O O O Si Si O O O O Si O Si O Si Hf O O Hf O O Hf Hf Hf O O Hf O O Hf O O O O O O Hf Hf O O Hf O O O O O O O O Hf O O Hf O O Hf Hf O O Hf O O O O O O Hf O Hf O O O Hf O O O Hf Hf Hf Hf O O O O O Hf Hf Zr Zr Zr O O Zr Zr Pm O O O O O O O O O Pm O O Zr O O", "tags": "11101010101011101001100101010110001111101001011000011100110100110100000121111222111222112121221211121112111222122122121122212111121221212121222211111111111111111111111", "positions_angstrom": [[9.119, 4.886, 11.405], [3.372, 0.109, 14.468], [10.146, 4.271, 15.612], [4.388, 4.452, 5.983], [4.291, 6.006, 10.115], [7.135, 4.186, 5.916], [5.096, 3.485, 13.724], [8.097, 5.47, 6.292], [10.086, 1.33, 11.476], [2.338, 1.19, 5.728], [6.331, 1.148, 9.75], [5.652, 2.505, 7.361], [5.236, 7.209, 9.495], [9.644, 6.453, 11.542], [7.303, 9.109, 12.696], [0.326, 8.301, 8.353], [3.392, 7.959, 14.946], [5.387, 7.601, 7.961], [7.51, 8.94, 6.894], [6.119, 10.0, 12.045], [4.848, 6.848, 12.54], [2.685, 3.723, 7.696], [7.8, 0.941, 7.485], [0.555, 2.498, 10.924], [9.202, 10.196, 5.339], [6.026, 0.987, 11.356], [0.176, 9.542, 5.67], [3.659, 6.288, 11.602], [9.549, 5.746, 5.591], [3.12, 1.21, 10.964], [10.394, 8.956, 12.216], [5.148, 8.707, 5.699], [6.307, 1.23, 8.132], [0.181, 9.492, 7.285], [2.81, 8.679, 10.358], [3.145, 4.913, 12.337], [9.766, 8.225, 9.552], [4.424, 8.532, 10.044], [7.322, 5.344, 9.021], [5.132, 10.328, 5.955], [8.387, 4.691, 12.858], [1.743, 5.409, 5.755], [5.978, 4.854, 8.197], [2.505, 7.432, 11.398], [0.517, 6.892, 7.562], [3.381, 1.767, 9.453], [3.681, 4.237, 13.723], [0.481, 6.482, 5.988], [0.49, 7.967, 5.203], [2.345, 2.781, 5.27], [3.814, 0.568, 5.41], [6.785, 6.693, 9.778], [1.79, 8.55, 9.107], [10.433, 3.95, 11.317], [2.765, 4.144, 6.125], [6.256, 7.944, 6.63], [8.058, 4.539, 10.235], [3.824, 5.332, 14.949], [8.501, 5.274, 7.867], [7.004, 1.985, 12.128], [6.557, 0.323, 5.293], [7.849, 10.387, 6.223], [9.547, 8.079, 11.152], [2.623, 10.166, 10.993], [1.267, 0.123, 5.098], [0.902, 2.524, 9.334], [5.297, 0.058, 7.581], [2.272, 2.344, 8.441], [1.971, 1.234, 7.311], [5.749, 4.013, 6.807], [7.004, 6.656, 6.012], [3.909, 9.395, 15.39], [9.918, 2.299, 23.467], [4.496, 4.819, 19.685], [1.021, 6.493, 15.215], [8.933, 5.046, 17.683], [7.224, 7.625, 20.328], [3.52, 4.048, 23.893], [2.077, 7.546, 22.372], [4.668, 5.796, 23.459], [2.52, 1.603, 15.415], [1.989, 2.154, 11.665], [2.446, 7.325, 20.157], [9.916, 5.798, 23.475], [5.918, 5.797, 21.875], [5.96, 0.546, 23.841], [8.1, 1.234, 18.535], [6.912, 4.0, 20.302], [8.768, 7.549, 23.902], [8.652, 9.566, 18.94], [8.771, 0.555, 23.901], [7.113, 0.632, 20.288], [8.769, 4.047, 23.897], [4.666, 9.294, 23.465], [10.428, 9.828, 19.881], [0.667, 9.292, 21.89], [6.414, 5.593, 15.069], [9.778, 2.267, 15.912], [8.958, 2.09, 14.061], [0.711, 4.05, 23.84], [10.046, 1.235, 19.356], [5.093, 7.622, 18.928], [8.74, 0.712, 16.664], [3.195, 9.295, 22.078], [8.512, 5.782, 19.321], [1.774, 0.421, 20.203], [3.235, 8.55, 18.809], [8.447, 2.299, 22.078], [0.711, 0.548, 23.84], [7.333, 7.548, 22.368], [3.577, 2.06, 19.046], [3.519, 7.546, 23.892], [9.918, 9.298, 23.477], [2.622, 5.515, 19.041], [8.446, 9.3, 22.091], [3.192, 5.797, 22.076], [6.45, 5.892, 19.602], [0.674, 2.297, 21.884], [8.975, 3.014, 17.763], [1.811, 3.946, 20.055], [0.666, 5.801, 21.888], [3.198, 2.295, 22.083], [5.96, 4.053, 23.84], [4.74, 0.895, 17.815], [3.52, 0.544, 23.896], [6.359, 9.291, 19.689], [6.638, 5.119, 17.663], [4.457, 10.099, 19.428], [9.033, 6.826, 16.618], [7.334, 0.549, 22.373], [2.57, 7.127, 17.529], [8.445, 5.8, 22.087], [5.959, 7.543, 23.836], [5.206, 2.98, 20.047], [7.331, 4.05, 22.368], [1.486, 2.148, 19.238], [4.666, 2.296, 23.472], [0.636, 5.474, 17.809], [5.92, 2.303, 21.889], [7.023, 3.023, 15.655], [0.71, 7.549, 23.85], [5.921, 9.292, 21.883], [2.082, 4.046, 22.367], [2.083, 0.545, 22.369], [0.536, 7.667, 16.868], [7.227, 3.18, 13.663], [10.016, 0.334, 13.189], [3.451, 9.928, 16.92], [8.021, 8.541, 11.374], [5.526, 4.17, 16.265], [1.716, 4.855, 16.055], [9.354, 6.438, 14.309], [1.292, 2.232, 17.054], [2.427, 3.365, 14.424], [0.643, 1.043, 14.756], [3.227, 4.538, 17.369], [10.165, 8.806, 15.524], [5.524, 9.09, 15.375], [6.139, 2.308, 18.394], [0.975, 8.994, 18.45], [6.485, 10.3, 17.805], [7.878, 9.186, 16.125], [7.13, 7.857, 13.745], [8.221, 10.081, 13.638], [5.206, 7.091, 14.442], [4.51, 1.426, 11.703], [4.278, 2.158, 16.276]]}, "structure_after_r2SCAN": {"cell_angstrom": [10.5, 10.5, 29.0], "elements": "Si O O O O O O Si O Si O O Si O Si Si O O O O O O O Si O Si Si Si O Si O O Si O Si O O O Si Si O O O O O O Si Si O O O O O O Si Si O O O O O Si Si O O O O Si O Si O Si Hf O O Hf O O Hf Hf Hf O O Hf O O Hf O O O O O O Hf Hf O O Hf O O O O O O O O Hf O O Hf O O Hf Hf O O Hf O O O O O O Hf O Hf O O O Hf O O O Hf Hf Hf Hf O O O O O Hf Hf Zr Zr Zr O O Zr Zr Pm O O O O O O O O O Pm O O Zr O O", "tags": "11101010101011101001100101010110001111101001011000011100110100110100000121111222111222112121221211121112111222122122121122212111121221212121222211111111111111111111111", "positions_angstrom": [[9.112, 4.899, 11.371], [3.538, 0.448, 14.209], [10.128, 4.643, 15.347], [4.388, 4.452, 5.983], [4.249, 6.079, 10.034], [7.135, 4.186, 5.916], [5.117, 3.672, 13.574], [8.097, 5.47, 6.292], [10.217, 1.234, 11.557], [2.338, 1.19, 5.728], [6.346, 1.161, 9.735], [5.652, 2.505, 7.361], [5.242, 7.264, 9.495], [9.602, 6.482, 11.444], [7.318, 9.243, 12.631], [0.326, 8.301, 8.353], [3.501, 8.293, 14.725], [5.387, 7.601, 7.961], [7.51, 8.94, 6.894], [6.079, 10.075, 12.022], [4.885, 6.942, 12.412], [2.685, 3.723, 7.696], [7.8, 0.941, 7.485], [0.566, 2.464, 10.95], [9.202, 10.196, 5.339], [6.036, 1.065, 11.338], [0.176, 9.542, 5.67], [3.648, 6.395, 11.522], [9.549, 5.746, 5.591], [3.147, 1.293, 10.952], [10.312, 8.845, 12.321], [5.148, 8.707, 5.699], [6.307, 1.23, 8.132], [0.181, 9.492, 7.285], [2.821, 8.77, 10.322], [3.116, 5.034, 12.219], [9.76, 8.267, 9.533], [4.437, 8.604, 10.017], [7.311, 5.354, 9.019], [5.132, 10.328, 5.955], [8.403, 4.822, 12.837], [1.743, 5.409, 5.755], [5.978, 4.854, 8.197], [2.5, 7.542, 11.367], [0.517, 6.892, 7.562], [3.413, 1.8, 9.425], [3.709, 4.42, 13.602], [0.481, 6.482, 5.988], [0.49, 7.967, 5.203], [2.345, 2.781, 5.27], [3.814, 0.568, 5.41], [6.783, 6.711, 9.779], [1.792, 8.594, 9.083], [10.384, 3.912, 11.294], [2.765, 4.144, 6.125], [6.256, 7.944, 6.63], [8.026, 4.535, 10.229], [3.842, 5.582, 14.766], [8.501, 5.274, 7.867], [7.042, 2.06, 12.066], [6.557, 0.323, 5.293], [7.849, 10.387, 6.223], [9.51, 8.12, 11.122], [2.638, 10.25, 10.964], [1.267, 0.123, 5.098], [0.906, 2.486, 9.347], [5.297, 0.058, 7.581], [2.272, 2.344, 8.441], [1.971, 1.234, 7.311], [5.749, 4.013, 6.807], [7.004, 6.656, 6.012], [4.059, 9.728, 15.141], [9.903, 2.775, 23.203], [4.475, 5.307, 19.424], [1.038, 6.842, 14.929], [8.929, 5.514, 17.437], [7.214, 8.077, 20.075], [3.506, 4.524, 23.629], [2.063, 8.022, 22.108], [4.654, 6.272, 23.196], [2.582, 1.831, 15.248], [2.043, 2.26, 11.651], [2.426, 7.814, 19.896], [9.902, 6.274, 23.211], [5.903, 6.273, 21.611], [5.945, 1.022, 23.577], [8.105, 1.695, 18.277], [6.884, 4.464, 20.042], [8.754, 8.025, 23.638], [8.619, 9.956, 18.682], [8.757, 1.031, 23.637], [7.11, 1.106, 20.014], [8.755, 4.523, 23.633], [4.652, 9.77, 23.201], [10.421, 10.234, 19.592], [0.653, 9.767, 21.626], [6.44, 5.761, 14.905], [9.863, 2.618, 15.752], [8.993, 2.239, 13.976], [0.696, 4.526, 23.576], [10.029, 1.64, 19.113], [5.105, 8.092, 18.641], [8.848, 1.062, 16.498], [3.181, 9.771, 21.814], [8.537, 6.251, 19.069], [1.768, 0.833, 19.929], [3.235, 9.01, 18.552], [8.433, 2.775, 21.814], [0.697, 1.024, 23.576], [7.319, 8.024, 22.104], [3.562, 2.506, 18.839], [3.505, 8.022, 23.628], [9.904, 9.774, 23.213], [2.569, 5.978, 18.807], [8.432, 9.776, 21.827], [3.177, 6.273, 21.812], [6.447, 6.352, 19.348], [0.66, 2.773, 21.62], [8.986, 3.465, 17.537], [1.796, 4.411, 19.82], [0.651, 6.277, 21.624], [3.184, 2.771, 21.819], [5.946, 4.529, 23.576], [4.758, 1.34, 17.624], [3.506, 1.02, 23.632], [6.377, 9.744, 19.441], [6.683, 5.542, 17.444], [4.467, 10.542, 19.183], [9.058, 7.318, 16.323], [7.32, 1.025, 22.109], [2.582, 7.595, 17.262], [8.431, 6.275, 21.823], [5.945, 8.019, 23.572], [5.155, 3.474, 19.816], [7.316, 4.526, 22.104], [1.472, 2.591, 19.03], [4.652, 2.772, 23.208], [0.635, 5.945, 17.532], [5.906, 2.779, 21.626], [6.996, 3.194, 15.553], [0.696, 8.025, 23.586], [5.906, 9.768, 21.619], [2.068, 4.522, 22.103], [2.069, 1.021, 22.105], [0.61, 8.093, 16.512], [7.242, 3.292, 13.58], [10.057, 0.295, 13.341], [3.512, 10.362, 16.63], [8.013, 8.7, 11.279], [5.568, 4.408, 16.159], [1.728, 5.192, 15.812], [9.377, 6.662, 14.084], [1.312, 2.635, 16.885], [2.427, 3.614, 14.301], [0.723, 1.329, 14.667], [3.162, 4.954, 17.178], [10.232, 9.31, 15.156], [5.661, 9.36, 15.201], [6.09, 2.825, 18.134], [0.953, 9.442, 18.116], [6.509, 10.778, 17.53], [7.929, 9.559, 16.006], [7.222, 7.952, 13.632], [8.141, 10.26, 13.611], [5.271, 7.284, 14.297], [4.537, 1.535, 11.672], [4.266, 2.569, 16.093]]}, "notes_on_the_results": {"known_limit": "Where our DFT code holds a lanthanide's 4f shell in the core, it uses pslibrary's PAW files with an added f projector. That projector was set by agreement with VASP, so a repeat in VASP isn't wholly independent. "}, "run_times": ["melt and quench of 2 cells with the learned potential PET-MAD, 64 runs (167 atoms): 2,367 to 5,759 s each on 4 vCPUs (AMD EPYC, Intel Xeon).", "r²SCAN relaxation in our DFT code, 127 runs (167 atoms): 127 to 958 s each on 16 vCPUs (AMD EPYC, Intel Xeon).", "HSE06 single point in our DFT code, 4 runs (167 atoms): 510 to 1,216 s each on 16 vCPUs (AMD EPYC, Intel Xeon)."]}